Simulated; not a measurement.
{"formula": "IrPd2Al2", "space_group": "Cmmm", "property": "orbital make-up of the electronic states", "method": {"name": "r²SCAN, with Löwdin's projections of the states", "program": "our DFT code", "known_error": "In our tests on 61 crystals, our DFT code and VASP agreed within 0.05 eV on a centre and 1 point on a share nine times in ten, but another choice of orbitals often changes a share by 10 to 60% of itself, and typically moves a centre by 0.1 eV, or by 0.3 for an early metal's d and 0.7 for a metal's p."}, "notes": ["Our DFT code projects the states on free atoms' orbitals, made orthogonal by Löwdin's method, and our own script averages over energy, so counts and shares are approximate.", "A shell's centre is the mean energy of the middle 80% of its filled states, over all its element's atoms, and its marks are the means around their 10% and 90% points. Its count includes its share of the bonds, so a formally empty shell has one too.", "Energies are from the Fermi level, and states are counted down to −12 eV, or −17 for Al 3p. A shell may have gaps between its marks, so its centre is a mean and needn't be a level. Weight in a distant band can pull a mark far out, and the centre too.", "Densities of states are of both spins, and are converged to about 5%, except beside narrow peaks and in dips. Those at the Fermi level are averaged over about 0.1 eV, so beside a steep edge they take in its tail.", "The rest of the states lies in shells that aren't named, such as most elements' outer s, or in no orbital, as between the atoms. Most metals' empty p shells aren't projected on, so their neighbours' counts and shares take in part of that weight.", "These states are calculated without spin–orbit coupling, which would split Ir 5d."], "values": {"filled_shells": {"Ir 5d": {"electrons_per_atom": 8.2, "centre_eV": -3.61, "lower_mark_eV": -6.5, "upper_mark_eV": -1.6}, "Pd 4d": {"electrons_per_atom": 9.4, "centre_eV": -3.28, "lower_mark_eV": -5.1, "upper_mark_eV": -1.6}, "Al 3p": {"electrons_per_atom": 2.1, "centre_eV": -4.69, "lower_mark_eV": -8.3, "upper_mark_eV": -1.2}}, "states_at_the_fermi_level_per_eV_per_atom": 0.16, "mean_states_per_eV_per_atom_in_ranges_from_the_fermi_level": {"−1.5 to 0 eV": 0.41, "−0.3 to 0 eV": 0.17, "0 to 0.3 eV": 0.15, "0 to 1.5 eV": 0.28}, "shares_at_the_fermi_level_percent": {"Pd 4d": 33, "Al 3p": 32, "Ir 5d": 11, "the rest": 24}, "states_at_the_fermi_level_per_eV_per_atom_of_its_element": {"Ir 5d": 0.094, "Pd 4d": 0.13, "Al 3p": 0.13}}, "structure": {"cell": {"a": 2.935, "b": 16.785, "c": 2.932}, "sites": [["Ir", "2a", 0, 0, 0], ["Pd", "4i", 0, 0.18, 0], ["Al", "4j", 0, 0.4075, 0.5]], "relaxed_in": "r²SCAN", "starting_structure": "a calculated one from the Alexandria database"}, "ground_state": {"method": "r²SCAN", "program": "our DFT code", "energy_above_hull_meV_per_atom": 60, "magnetic_order": "none"}, "notes_on_the_results": {"notes": ["Within 1.5 eV of the Fermi level the density of states, per eV and atom and averaged over about 0.1 eV, is highest (0.80) at the lower end of that range. Within 1.5 eV of the Fermi level it is lowest (0.15) at +0.25 eV."]}, "run_times": {"this_property": ["Our DFT code, r²SCAN single point with density of states (5 atoms, 12×12×12 k-mesh, 11,638-point k-mesh for the density of states): 31 s on 16 vCPUs (Intel Xeon)."]}}